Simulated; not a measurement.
{"formula": "Y3Ge5", "space_group": "Fdd2", "property": "electric field gradients and quadrupole couplings", "method": {"name": "r²SCAN", "program": "dft", "known_error": "In our tests on 74 crystals, 83 quadrupole couplings of various elements lay typically 10% from the measured ones, and within 25% four times in five, though small ones can be far off."}, "notes": ["The gradients are for atoms at rest. Vzz is the tensor's principal value of largest size. A coupling is the size of eQVzz/h, for the isotope's tabulated quadrupole moment Q (Stone, IAEA, INDC(NDS)-0833, 2021). A site's number counts its element's sites in the structure's order."], "caution": "Some of these results are doubtful; see the notes after them.", "structure": {"cell": {"a": 5.77, "b": 17.347, "c": 13.751}, "sites": [["Y", "8a", 0, 0, 0], ["Y", "16b", 0.0112, 0.1675, 0.5075], ["Ge", "8a", 0, 0, 0.444], ["Ge", "16b", -0.0025, 0.1627, 0.0864], ["Ge", "16b", 0.0569, 0.1845, 0.9057]], "relaxed_in": "r²SCAN", "starting_structure": "a calculated one from the Materials Project"}, "values": {"sites": {"Y1": {"Vzz_1e21_V_per_m2": 2.75, "asymmetry": 0.37}, "Y2": {"Vzz_1e21_V_per_m2": 2.33, "asymmetry": 0.87}, "Ge1": {"Vzz_1e21_V_per_m2": -11.1, "asymmetry": 0.09, "Vzz_axis": "at 89° to its shortest bond (to Ge)", "isotope": "73Ge", "quadrupole_coupling_size_MHz": 52.4, "highest_NQR_line_MHz": 8.73}, "Ge2": {"Vzz_1e21_V_per_m2": -10.3, "asymmetry": 0.54, "Vzz_axis": "at 90° to its shortest bond (to Ge)", "isotope": "73Ge", "quadrupole_coupling_size_MHz": 49.0, "highest_NQR_line_MHz": 7.96}, "Ge3": {"Vzz_1e21_V_per_m2": -16.5, "asymmetry": 0.67, "Vzz_axis": "at 89° to its shortest bond (to Ge)", "isotope": "73Ge", "quadrupole_coupling_size_MHz": 78.2, "highest_NQR_line_MHz": 12.5}}}, "ground_state": {"method": "r²SCAN", "program": "dft", "energy_above_hull_meV_per_atom": 0, "magnetic_order": "none"}, "notes_on_the_results": {"notes": ["By Löwdin's projections, Ge1's p orbital along the axis of Vzz holds 1.12 electrons, and the two across it 0.88 each on average; Ge2's p orbital along the axis of Vzz holds 1.17 electrons, and the two across it 0.90 each on average; Ge3's p orbital along the axis of Vzz holds 1.18 electrons, and the two across it 0.83 each on average. These counts move charge from anions to cations, so they compare only between sites with like neighbours, and to about 0.03 electron. They can explain a change of tens of percent in a gradient, but no smaller one.", "At Y1 and Y2, a coarser mesh of k-points may change the gradient by up to a quarter, or by 0.04 × 10²¹ V/m² where it is small.", "Where the asymmetry is near 1, Vzz's sign and axis say little.", "The remaining notes are on the crystal's structure and ground state.", "Learned potentials relaxed some other structures of this formula and put them higher, and DFT didn't calculate them, so one may still be lower."]}, "run_times": {"this_property": ["r²SCAN single point with electric field gradients, 2 runs (16 atoms): 29 s (324 k-points) and 38 s (648 k-points) on 16 vCPUs.", "r²SCAN single point (16 atoms, 324 k-points): 41 s on 16 vCPUs (AMD EPYC).", "Together these used 29 vCPU-minutes."]}}